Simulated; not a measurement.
{"formula": "BiI3", "space_group": "R-3", "property": "point defect", "of": {"defect": "Sn on Bi's site"}, "method": {"name": "r²SCAN+rVV10 supercell at one k-point, searched from several starting structures in PBEsol, corrected for its size, and set against HSE06's band edges", "program": "VASP 6.6.1, with our DFT code for the band edges and the permittivity, and pydefect 0.10.1 for the correction", "known_error": "Twenty donors' levels were 0.15 eV from measured ones on average, but the seven deeper than 0.1 eV were 0.4 off and the worst 1.4, and localised holes were up to 0.8 eV too deep; formation energies were 0.5 eV off for Schottky and Frenkel pairs, nearly all in halides, and a like calculation of neutral oxygen vacancies was 0.8 eV off."}, "notes": ["Charges from +1 to −1 were calculated, in a supercell of 48 atoms whose images lie 13.5 Å apart. There, at one mean-value k-point, away from Γ, VASP relaxed nine defect structures with PBEsol, and then, with r²SCAN+rVV10, the best at each charge that the defect held. A relaxation stops, often at its first step in the second functional, once it is predicted to gain under 4 meV more in the first or 8 meV in the second, and that gain is counted. One that runs out of steps may have up to 50 meV left. The size correction (after Kumagai and Oba) uses a static permittivity of 6.1 to 16.1 by axis.", "The remaining notes are on the crystal's structure and ground state.", "Without spin–orbit coupling, the gap in r²SCAN+rVV10 of a compound of Pb, Bi or Po can be far wider than the real one, as it is in PbTe and Bi₂Te₃.", "With spin–orbit coupling a gap in r²SCAN+rVV10 is usually too narrow, so it needn't be nearer the real one than the gap without."], "caution": "Some of these results are doubtful; see the notes after them.", "values": {"host_band_gap_eV": 3.08, "stable_charges": [1, 0, -1], "transition_levels": [{"charges": "+1/0", "above_valence_band_eV": null, "below_conduction_band_eV": null}, {"charges": "0/-1", "above_valence_band_eV": 1.36, "below_conduction_band_eV": 1.72, "kind": "hole localised at the defect"}], "formation_energy_with_fermi_level_at_valence_band_top_eV": {"+1": -0.26, "0": 0.63, "-1": 1.99}, "formation_energy_with_fermi_level_in_mid_gap_eV": 0.45, "growth_for_these_energies": {"chemical_potentials_from_elements_at_0_K_eV": {"Sn": -0.19, "Bi": 0.0}, "in_equilibrium_with": ["elemental Bi", "solid SnI₂ from the Materials Project"]}, "unpaired_electrons": {"+1": 0, "0": 1, "-1": 0}}, "structure": {"cell": {"a": 7.55, "c": 20.871}, "sites": [["Bi", "6c", 0, 0, 0.1666], ["I", "18f", 0.0033, 0.3353, 0.9198]], "relaxed_in": "r²SCAN+rVV10", "starting_structure": "a measured one from the Crystallography Open Database"}, "ground_state": {"method": "r²SCAN+rVV10", "program": "our DFT code", "energy_above_hull_meV_per_atom": 0, "magnetic_order": "none"}, "notes_on_the_results": {"notes": ["Aligned by the mean electrostatic potential, HSE06's valence-band top lies 0.26 eV below r²SCAN+rVV10's, and its conduction-band bottom 0.11 eV above r²SCAN+rVV10's, whose gap is 2.71 eV with the supercell's settings. These values leave out spin–orbit coupling, which narrows the ground state's gap by 1.22 eV. Unless it is said below, a deep level stays put while those edges move, so its depth changes by that edge's shift.", "The level (+1/0) isn't settled, since if the localised hole comes out too deep, it comes out too near the valence band. The crossing (+1/−1) doesn't depend on that, and lies 1.12 eV above the valence-band top. At the level (0/−1) the hole is localised on a single Sn (one with 6 I neighbours). Its energy is taken from the orbital that it empties, in the distorted cell with that orbital filled, since r²SCAN would spread it out, and moves with the valence-band top from r²SCAN to HSE06. In our tests holes that spread this far over their neighbours came out 0.2 to 0.3 eV too deep in a cell of the usual size.", "At a charge of −1, it has 6 I at 3.13 to 3.17 Å, where Bi had 6 I at 3.09 Å. At a charge of +1, it has 6 I at 2.91 Å, where Bi had 6 I at 3.09 Å. At a charge of 0 the defect has the localised hole. 34% of its orbital is on one Sn, with 58% in all on six I nearby. The Sn's 6 bonds to I, of 3.13 to 3.17 Å, shorten by between 0.12 and 0.14 Å.", "By these energies the crystal can't form from I₂ at 1000 K and 1 bar (−1.06 eV for I), so the growth that needs the least of that gas is taken, whether or not it is the best.", "The following capture's numbers are only for information, and aren't settled, since the carrier is loosely trapped, and in GaN such a one's emission came out 0.8 eV too low. At a charge of 0 the defect can capture an electron from the conduction-band bottom, which frees 1.72 eV. The atoms then move, by 4.6 amu^½ Å in mass-weighted distance, and give 0.49 eV to phonons, so the emission peaks at 1.23 eV. Of that relaxation, 0.15 eV is the correction for the cell's size, mostly for the ions' polarisation beyond it. The motion and its forces are only those within the cell. By the forces that set off that motion, the phonons' mean energy is 13 meV, and so the Huang–Rhys factor is 38. That makes the band 0.19 eV wide at half its height in the cold, and 0.38 eV at 300 K. The two states' parabolas cross 0.77 eV up, which is the classical barrier to capture without light. Any error in HSE06's gap passes into these energies.", "By this method a hole also traps itself in the perfect crystal, by 0.25 eV, so no more than the rest of its depth binds it to the defect.", "These numbers aren't settled, and are only for information. Counted from the valence-band top, the runs put the level (+1/0) at 0.89 eV.", "With the Fermi level less than 0.26 eV above the valence-band top, or less than 1.09 eV below the conduction-band bottom, its energy is below zero, so it would form until it had pushed the Fermi level back.", "The charge 0 is stable by only 0.24 eV, which is within this method's error, so it may not be stable at all. Only the nearest neighbours are listed, so longer bonds may be left out. In such a compound of Bi, HSE06's gap may be too wide as well as too narrow, and the levels' depths err with it. The edges' error also passes into the formation energies of charged states, and of those with a shallow or localised carrier."]}, "run_times": {"this_property": ["Our DFT code, r²SCAN single point, 2 runs (8 atoms): 5 s (3×3×3 k-mesh) and 10 s (5×5×5 k-mesh) on 4 vCPUs (AMD EPYC).", "Our DFT code, r²SCAN single point with band energies, 3 runs (8 atoms, 3×3×3 k-mesh): from 9 s (bands at 25 k-points) to 12 s (bands at 52 k-points) on 4 vCPUs (AMD EPYC), summing to 32 s.", "Our DFT code, HSE06 single point with band energies (8 atoms, 3×3×3 k-mesh, bands at 4 k-points): 55 s on 16 vCPUs (AMD EPYC).", "Our DFT code, r²SCAN single point with band energies (8 atoms, 4×4×4 k-mesh, bands at 4 k-points): 13 s on 4 vCPUs (AMD EPYC).", "Our DFT code, r²SCAN DFPT Γ-point phonons, permittivity and Born charges with their ground state (8 atoms, 4×4×4 k-mesh, further k-points of its own for the field's response): 80 s on 4 vCPUs (AMD EPYC 9R45).", "pydefect, finite-size charge corrections, 15 runs: 2 to 4 s each on 4 vCPUs, summing to 38 s.", "Its runs, timed or not, include those on the perfect crystal, and any on an element, but not those behind its hull of competing phases."]}}